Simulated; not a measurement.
{"formula": "MnVTe4", "space_group": "P2/m", "property": "orbital make-up of the electronic states", "method": {"name": "r²SCAN+rVV10, with Löwdin's projections of the states", "program": "our DFT code", "known_error": "In our tests on 61 crystals, our DFT code and VASP agreed within 0.05 eV on a centre and 1 point on a share nine times in ten, but another choice of orbitals often changes a share by 10 to 60% of itself, and typically moves a centre by 0.1 eV, or by 0.3 for an early metal's d and 0.7 for a metal's p."}, "notes": ["Our DFT code projects the states on free atoms' orbitals, made orthogonal by Löwdin's method, and our own script averages over energy, so counts and shares are approximate.", "A shell's centre is the mean energy of the middle 80% of its filled states, over all its element's atoms, and its marks are the means around their 10% and 90% points. Its count includes its share of the bonds, so a formally empty shell has one too.", "Energies are from the Fermi level, and states are counted down to −12 eV, or −17 for V 3d, Te 5s and Te 5p. A shell may have gaps between its marks, so its centre is a mean and needn't be a level. Weight in a distant band can pull a mark far out, and the centre too.", "Densities of states are of both spins, and are converged to about 5%, except beside narrow peaks and in dips. Those at the Fermi level are averaged over about 0.1 eV, so beside a steep edge they take in its tail.", "The rest of the states lies in shells that aren't named, such as most elements' outer s, or in no orbital, as between the atoms. Most metals' empty p shells aren't projected on, so their neighbours' counts and shares take in part of that weight.", "These states are calculated without spin–orbit coupling, which would split Te 5p.", "The remaining notes are on the crystal's structure and ground state.", "r²SCAN+rVV10 can give a metal moments that are too large, or that the real one lacks, and can choose the wrong order."], "structure": {"cell": {"a": 6.236, "b": 3.75, "c": 6.739, "beta": 91.16}, "sites": [["Mn", "1a", 0, 0, 0], ["V", "1f", 0, 0.5, 0.5], ["Te", "2m", 0.2564, 0, 0.3348], ["Te", "2n", 0.2478, 0.5, 0.8369]], "relaxed_in": "r²SCAN+rVV10", "starting_structure": "a calculated one from the Alexandria database"}, "values": {"filled_shells": {"Mn 3d": {"electrons_per_atom": 5.5, "centre_eV": -3.24, "lower_mark_eV": -4.5, "upper_mark_eV": -1.6}, "V 3d": {"electrons_per_atom": 3.8, "centre_eV": -1.56, "lower_mark_eV": -4.1, "upper_mark_eV": -0.3}, "Te 5s": {"electrons_per_atom": 1.9, "centre_eV": -11.11, "lower_mark_eV": -12.1, "upper_mark_eV": -8.2}, "Te 5p": {"electrons_per_atom": 4.4, "centre_eV": -2.72, "lower_mark_eV": -4.7, "upper_mark_eV": -0.9}}, "states_at_the_fermi_level_per_eV_per_atom": 0.37, "mean_states_per_eV_per_atom_in_ranges_from_the_fermi_level": {"−1.5 to 0 eV": 0.72, "−0.3 to 0 eV": 0.51, "0 to 0.3 eV": 0.28, "0 to 1.5 eV": 0.55}, "shares_at_the_fermi_level_percent": {"Te 5p": 56, "V 3d": 33, "Mn 3d": 7, "Te 5s": 2, "the rest": 3}, "states_at_the_fermi_level_per_eV_per_atom_of_its_element": {"Mn 3d": 0.15, "V 3d": 0.75, "Te 5s": 0.009, "Te 5p": 0.31}}, "ground_state": {"method": "r²SCAN+rVV10", "program": "our DFT code", "energy_above_hull_meV_per_atom": 40, "magnetic_order": "ferromagnetic"}, "notes_on_the_results": {"notes": ["Within 1.5 eV of the Fermi level the density of states, per eV and atom and averaged over about 0.1 eV, is highest (0.97) at the lower end of that range. Within 1.5 eV of the Fermi level it is lowest (0.25) at +0.20 eV."]}, "run_times": {"this_property": ["Our DFT code, r²SCAN+rVV10 single point with density of states (6 atoms, 360 k-points, 1,980-point k-mesh for the density of states, spin-polarised): 69 s on 16 vCPUs (AMD EPYC)."]}}